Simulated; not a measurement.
{"material": "amorphous SiO₂/largely crystalline HfO₂ with an oxide layer of 50% Ca and 50% Ce, at 10.9×10¹⁴ cations/cm²", "family": "thinner and thicker dipole layers between amorphous silica and largely crystalline hafnia", "design": {"dopant": "Ca", "codopant": "Ce", "share": 50, "cations": 12}, "added_cations_1e14_per_cm2": {"Ca": 5.44, "Ce": 5.44}, "method": "Learned potentials made this structure. NEP89 quenched the two films, and PET-MAD relaxed them, and then, with every mass set to 25 u, melted the middle of the stack at 5000 K, held it at 3200 K for 4.5 ps, cooled it to 1400 K in 9 ps and then to 100 K, and relaxed it. r²SCAN at 500 eV (PAW, Γ point, dipole correction) then relaxed it for up to 12 steps, towards 0.12 eV/Å. Atoms tagged 0 stayed where the potentials put them, and those tagged 2 moved as one body. The undoped stacks' and crystalline oxides' values were calculated beforehand in the DFT code, with the same PAW files. A threshold shift is the vacuum step of a blank, which is the same stack with a layer of HfO₂, less this stack's. The blank's layer has as many cations as this one. What HSE06 adds to the blank is taken from a blank with eight. No cell was tested for whether bonds still join the silica to the hafnia.", "check_against_measurements": "At this dose the method failed its check. With La, Al and Y, mean shifts from the blank were 0.37 V off, where predicting no shift gives 0.29, though the three came out in the measured order. From the stack with no layer, which wasn't the check's zero, they were 0.20 V off. The measured values were interpolated or scaled from other doses, and the other elements and quantities are unchecked at this one. No measured shift was compared for Ca. No measured shift was compared for Ce.", "limits": "There is no silicon channel, gate metal or fixed charge, and the layer was put at the interface by hand. The potentials have no explicit long-range electrostatics. PET-MAD's energies favour large dipoles more than r²SCAN's do, so it probably exaggerates differences between layers. The slab's free faces can set its gap. The melt's height is fixed by an assumed volume for each oxide, which the added thickness mostly repeats.", "note": "This is one small glass. Its step scatters from glass to glass by 0.6 to 1.2 V, depending on the layer, so only the mean of many is a prediction. A state's shares are as the DFT code divides it among the atoms, and another division would give other shares.", "zero_of_the_shifts": "The blank only adds HfO₂ to HfO₂, which should shift nothing, yet its vacuum step lies 0.41 ± 0.05 V from that of the stack with no layer, for an unknown cause. So the zero of these shifts is unsure by about that much, and those from the blank were mostly more negative than the measured ones.", "threshold_shift_of_all_cells_V": {"mean": -0.842, "standard_error": 0.06, "cells": 122, "mean_from_the_stack_with_no_layer": -0.416}, "r2SCAN": {"vacuum_step_hafnia_less_silica_eV": -0.593, "slab_gap_eV": 1.576, "highest_filled_state_shares": {"Si": 0.04, "O": 0.94, "Hf": 0.0, "Ca": 0.01, "Ce": 0.01}, "lowest_empty_state_shares": {"Si": 0.0, "O": 0.04, "Hf": 0.0, "Ca": 0.0, "Ce": 0.95}, "threshold_shift_V": -0.93, "largest_force_left_eV_per_angstrom": 1.082, "dopants": {"Ca": {"effective_coordination_number": 4.97, "oxygen_bond_angstrom": 2.387, "share_of_its_oxygens_on_Si": 0.67, "share_of_its_oxygens_on_Hf": 0.23}, "Ce": {"effective_coordination_number": 5.07, "oxygen_bond_angstrom": 2.224, "share_of_its_oxygens_on_Si": 0.38, "share_of_its_oxygens_on_Hf": 0.54}}, "Si_O_Si_bridges": 39, "oxygens_on_one_Si": 18, "O_O_bonds": 0}, "structure_from_the_learned_potentials": {"cell_angstrom": [10.5, 10.5, 30.0], "elements": "Si O O O O O O O O O Si Si O Si O O O O O Si O O Si Si Si O O Si O O O O O Si Si Si Si O O O Si O Si O O Si O Si O O O O O O O Si Si O O Si O Si Si O O Si O O O O O Si Hf Hf O Hf Hf O O O Hf O Hf O O O O O O O O O O O Hf Hf O O O O O O O O O O O Hf O O O Hf O Hf Hf O Hf O O Hf O Hf Hf O O Hf O O Hf O O Hf Hf O Hf O O O Hf O Hf O O Hf O Ca O O Ca Ca Ca O O Ca O Ce Ce O O O O O Ce Ca Ce O O Ce O O O O Ce O", "tags": "010010000000111110100001100110100011110101010110101010110010011000011110111212122212222222211122112221121221121212111212122211122111212111121221111111111111111111111111111111", "positions_angstrom": [[1.001, 0.464, 6.077], [0.552, 9.595, 10.059], [0.733, 9.462, 5.45], [10.414, 1.648, 5.735], [10.206, 3.429, 15.078], [9.079, 9.995, 8.414], [3.467, 5.588, 7.289], [7.79, 6.24, 5.089], [2.524, 7.428, 5.464], [0.857, 7.606, 7.402], [3.625, 1.691, 6.54], [9.263, 5.832, 5.671], [1.51, 9.807, 12.536], [0.332, 9.139, 11.715], [3.675, 3.344, 17.689], [1.963, 5.376, 11.582], [3.666, 0.843, 12.332], [1.061, 4.887, 7.638], [7.46, 9.643, 14.042], [0.24, 6.236, 8.031], [2.949, 3.075, 7.027], [9.174, 3.035, 7.768], [0.988, 7.881, 5.799], [8.192, 5.09, 11.0], [2.414, 3.927, 11.027], [4.939, 6.402, 5.141], [7.831, 2.153, 5.711], [9.907, 2.658, 10.804], [0.389, 6.409, 9.597], [4.55, 7.909, 7.221], [4.932, 1.797, 10.097], [6.599, 3.22, 7.768], [0.977, 0.293, 7.683], [2.572, 4.368, 7.901], [4.608, 1.977, 11.716], [10.441, 0.188, 8.993], [1.388, 6.708, 10.877], [7.388, 9.146, 10.284], [10.41, 6.859, 5.079], [5.01, 1.508, 19.549], [3.802, 6.824, 6.256], [8.263, 2.434, 10.053], [9.294, 2.764, 6.145], [7.65, 4.813, 9.465], [5.089, 1.95, 5.873], [6.727, 7.698, 10.777], [2.813, 4.108, 9.452], [7.906, 3.385, 8.746], [9.54, 8.758, 16.551], [3.947, 0.714, 7.774], [0.016, 1.638, 9.607], [9.305, 6.053, 7.296], [2.596, 7.671, 10.472], [6.349, 5.993, 7.251], [9.341, 9.436, 12.229], [3.558, 4.341, 16.377], [7.565, 9.588, 8.745], [6.233, 4.165, 5.314], [7.753, 3.465, 16.121], [6.339, 5.727, 5.644], [6.504, 0.295, 8.519], [4.979, 0.529, 9.096], [9.026, 2.536, 15.67], [2.498, 0.951, 5.629], [7.126, 8.416, 7.726], [6.422, 2.822, 6.181], [9.533, 4.225, 5.419], [0.388, 7.499, 11.883], [5.771, 7.163, 9.548], [3.735, 3.394, 11.819], [4.383, 9.746, 9.831], [5.906, 7.376, 7.956], [1.508, 2.748, 20.727], [8.622, 2.983, 20.747], [9.035, 6.19, 15.173], [8.736, 7.032, 24.492], [5.315, 8.27, 20.802], [1.732, 8.287, 22.908], [10.181, 1.818, 20.369], [1.735, 0.312, 23.103], [3.484, 9.699, 23.392], [5.234, 8.287, 22.91], [7.054, 5.707, 19.629], [10.488, 5.883, 24.916], [3.484, 3.076, 24.863], [8.735, 5.56, 23.106], [10.485, 8.322, 24.865], [5.233, 3.036, 22.907], [6.98, 3.075, 24.862], [6.984, 8.325, 24.867], [3.486, 0.636, 24.916], [10.404, 7.031, 20.975], [3.48, 3.81, 21.059], [6.8, 5.947, 17.628], [3.485, 4.448, 23.392], [10.485, 9.697, 23.394], [0.055, 5.928, 17.462], [4.9, 6.605, 19.694], [10.485, 3.074, 24.861], [6.984, 0.635, 24.921], [1.735, 3.037, 22.907], [1.572, 10.457, 17.144], [1.519, 4.042, 19.197], [3.485, 5.885, 24.919], [3.485, 9.154, 21.247], [8.734, 8.287, 22.91], [5.236, 0.311, 23.102], [8.52, 6.997, 16.952], [3.559, 5.784, 17.267], [5.234, 5.562, 23.103], [6.35, 0.758, 17.282], [6.984, 9.698, 23.396], [8.769, 4.558, 19.443], [1.736, 7.032, 24.49], [5.428, 2.91, 20.864], [2.096, 6.339, 19.992], [6.819, 0.424, 19.58], [8.734, 0.311, 23.107], [7.46, 4.823, 12.383], [5.235, 1.783, 24.49], [7.038, 1.68, 21.259], [8.734, 1.783, 24.492], [5.234, 7.033, 24.492], [6.983, 5.886, 24.916], [9.436, 1.417, 16.793], [0.414, 5.323, 15.593], [6.963, 4.308, 21.293], [10.485, 0.635, 24.917], [1.736, 1.784, 24.49], [0.027, 9.553, 21.275], [2.998, 8.441, 18.65], [1.684, 8.276, 20.568], [6.983, 4.448, 23.391], [7.604, 2.313, 18.992], [10.486, 4.448, 23.391], [5.562, 9.301, 19.074], [7.113, 7.15, 20.98], [6.953, 9.584, 21.243], [8.877, 8.4, 20.65], [1.737, 5.562, 23.1], [0.056, 5.59, 19.602], [3.481, 8.326, 24.862], [8.734, 3.037, 22.908], [3.432, 4.982, 19.225], [10.482, 4.201, 21.278], [8.26, 7.489, 13.311], [3.812, 8.67, 16.175], [0.528, 8.722, 18.937], [1.524, 1.45, 13.015], [3.799, 9.077, 11.98], [3.579, 0.22, 18.353], [9.667, 1.738, 12.145], [5.48, 4.225, 19.293], [2.636, 9.006, 8.749], [5.998, 7.953, 12.153], [1.608, 8.299, 16.868], [6.122, 2.955, 17.482], [6.026, 2.03, 12.516], [6.973, 8.249, 16.462], [9.66, 4.314, 10.981], [8.735, 7.051, 19.035], [1.197, 2.898, 11.276], [0.108, 0.376, 18.658], [6.572, 3.728, 13.998], [7.867, 0.575, 12.571], [2.213, 4.315, 15.527], [2.02, 1.134, 19.7], [7.943, 10.177, 16.118], [8.259, 1.592, 14.537], [8.549, 9.938, 19.152], [1.298, 7.052, 15.208], [4.96, 4.025, 15.614], [4.971, 7.687, 17.446], [8.101, 6.777, 10.964]]}, "structure_after_r2SCAN": {"cell_angstrom": [10.5, 10.5, 30.0], "elements": "Si O O O O O O O O O Si Si O Si O O O O O Si O O Si Si Si O O Si O O O O O Si Si Si Si O O O Si O Si O O Si O Si O O O O O O O Si Si O O Si O Si Si O O Si O O O O O Si Hf Hf O Hf Hf O O O Hf O Hf O O O O O O O O O O O Hf Hf O O O O O O O O O O O Hf O O O Hf O Hf Hf O Hf O O Hf O Hf Hf O O Hf O O Hf O O Hf Hf O Hf O O O Hf O Hf O O Hf O Ca O O Ca Ca Ca O O Ca O Ce Ce O O O O O Ce Ca Ce O O Ce O O O O Ce O", "tags": "010010000000111110100001100110100011110101010110101010110010011000011110111212122212222222211122112221121221121212111212122211122111212111121221111111111111111111111111111111", "positions_angstrom": [[1.001, 0.464, 6.077], [0.635, 9.794, 10.112], [0.733, 9.462, 5.45], [10.414, 1.648, 5.735], [9.575, 3.356, 14.894], [9.079, 9.995, 8.414], [3.467, 5.588, 7.289], [7.79, 6.24, 5.089], [2.524, 7.428, 5.464], [0.857, 7.606, 7.402], [3.625, 1.691, 6.54], [9.263, 5.832, 5.671], [1.269, 9.924, 12.852], [0.256, 9.382, 11.727], [2.745, 3.167, 16.783], [1.856, 5.513, 11.59], [3.413, 1.024, 12.305], [1.061, 4.887, 7.638], [6.81, 9.92, 13.229], [0.24, 6.236, 8.031], [2.949, 3.075, 7.027], [9.174, 3.035, 7.768], [0.988, 7.881, 5.799], [8.271, 5.094, 10.81], [2.403, 4.099, 11.035], [4.939, 6.402, 5.141], [7.831, 2.153, 5.711], [10.099, 2.773, 10.793], [0.426, 6.517, 9.578], [4.55, 7.909, 7.221], [4.902, 1.8, 10.121], [6.599, 3.22, 7.768], [0.977, 0.293, 7.683], [2.572, 4.368, 7.901], [4.445, 2.086, 11.711], [10.44, 0.26, 8.979], [1.317, 6.881, 10.914], [7.306, 9.067, 10.262], [10.41, 6.859, 5.079], [4.091, 1.48, 18.739], [3.802, 6.824, 6.256], [8.181, 2.433, 10.055], [9.294, 2.764, 6.145], [7.786, 4.893, 9.266], [5.089, 1.95, 5.873], [6.658, 7.593, 10.757], [2.805, 4.199, 9.46], [7.906, 3.385, 8.746], [8.777, 8.684, 15.452], [3.947, 0.714, 7.774], [-0.0, 1.736, 9.548], [9.305, 6.053, 7.296], [2.558, 7.842, 10.652], [6.349, 5.993, 7.251], [9.247, 9.794, 12.045], [2.681, 4.228, 15.53], [7.565, 9.588, 8.745], [6.233, 4.165, 5.314], [6.927, 3.34, 15.426], [6.339, 5.727, 5.644], [6.504, 0.295, 8.519], [4.969, 0.533, 9.106], [8.322, 2.5, 15.288], [2.498, 0.951, 5.629], [7.126, 8.416, 7.726], [6.422, 2.822, 6.181], [9.533, 4.225, 5.419], [0.211, 7.733, 11.757], [5.727, 7.083, 9.517], [3.76, 3.609, 11.775], [4.434, 9.738, 9.846], [5.906, 7.376, 7.956], [0.574, 2.837, 19.903], [7.661, 2.987, 19.908], [8.242, 5.979, 14.503], [7.745, 7.059, 23.65], [4.34, 8.246, 19.892], [0.741, 8.314, 22.066], [9.258, 1.864, 19.543], [0.744, 0.339, 22.26], [2.494, 9.726, 22.549], [4.244, 8.314, 22.068], [6.07, 5.685, 18.735], [9.497, 5.91, 24.073], [2.494, 3.103, 24.021], [7.744, 5.587, 22.264], [9.494, 8.349, 24.022], [4.242, 3.063, 22.064], [5.99, 3.102, 24.02], [5.993, 8.352, 24.025], [2.495, 0.663, 24.074], [9.411, 7.044, 20.197], [2.528, 3.863, 20.219], [5.966, 5.946, 16.727], [2.494, 4.474, 22.549], [9.494, 9.724, 22.552], [-0.828, 5.934, 16.745], [3.927, 6.603, 18.792], [9.495, 3.101, 24.018], [5.993, 0.662, 24.079], [0.744, 3.064, 22.064], [0.83, 10.723, 16.014], [0.588, 4.118, 18.371], [2.495, 5.912, 24.076], [2.474, 9.086, 20.277], [7.743, 8.314, 22.068], [4.246, 0.338, 22.26], [7.731, 6.985, 16.193], [2.597, 5.653, 16.396], [4.243, 5.588, 22.261], [5.433, 0.687, 16.481], [5.994, 9.725, 22.554], [7.818, 4.578, 18.605], [0.746, 7.059, 23.648], [4.479, 2.917, 20.013], [1.181, 6.478, 19.102], [5.899, 0.391, 18.749], [7.743, 0.338, 22.265], [7.464, 4.426, 11.968], [4.245, 1.81, 23.648], [6.085, 1.674, 20.453], [7.744, 1.81, 23.649], [4.243, 7.06, 23.65], [5.992, 5.913, 24.074], [8.532, 1.417, 16.492], [-0.359, 5.268, 14.956], [5.988, 4.325, 20.433], [9.495, 0.662, 24.075], [0.745, 1.811, 23.647], [-1.001, 9.568, 20.412], [2.448, 8.516, 16.819], [0.59, 8.244, 19.95], [5.992, 4.475, 22.549], [6.604, 2.335, 18.215], [9.495, 4.475, 22.548], [4.639, 9.287, 18.238], [6.113, 7.115, 20.113], [5.99, 9.571, 20.416], [7.795, 8.387, 19.868], [0.747, 5.589, 22.258], [-0.894, 5.612, 18.792], [2.49, 8.353, 24.019], [7.743, 3.064, 22.066], [2.494, 5.074, 18.368], [9.521, 4.238, 20.449], [8.372, 7.938, 13.088], [3.225, 8.293, 14.409], [0.131, 8.899, 18.08], [1.316, 1.724, 13.298], [3.806, 9.13, 12.308], [2.664, 0.219, 17.624], [9.72, 1.949, 12.128], [4.514, 4.22, 18.404], [2.664, 9.028, 8.847], [5.92, 7.639, 12.136], [0.923, 8.764, 15.287], [5.14, 2.86, 16.646], [5.814, 2.206, 12.556], [6.218, 8.237, 15.594], [9.786, 4.398, 10.745], [7.846, 7.084, 18.243], [1.267, 2.974, 11.262], [-0.71, 0.331, 17.97], [5.977, 4.427, 13.534], [7.674, 1.015, 11.988], [1.446, 4.151, 14.524], [1.127, 1.201, 18.948], [7.098, 10.202, 15.308], [8.021, 1.419, 14.092], [7.65, 9.86, 18.348], [0.371, 6.979, 14.288], [4.152, 4.066, 14.872], [4.119, 7.634, 16.187], [8.1, 6.752, 10.939]]}, "run_times": ["melt and quench of 2 cells with the learned potential PET-MAD, 64 runs (174 atoms): 2,897 to 6,172 s each on 4 vCPUs (AMD EPYC, Intel Xeon).", "r²SCAN relaxation, 128 runs (174 atoms): 492 to 6,508 s each on 16 vCPUs (AMD EPYC, Intel Xeon).", "HSE06 single point, 3 runs (174 atoms): 1,021 to 1,399 s each on 16 vCPUs (Intel Xeon)."]}